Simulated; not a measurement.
{"formula": "LiBaF3", "space_group": "Pm-3m", "property": "an insulator's onset of absorption, refractive index and limiting solar efficiency", "method": {"name": "an absorption spectrum, starting from the crystal as relaxed in r²SCAN", "program": "dft", "settings": {"gap": "own", "wavelength": 589, "thickness": 500}, "run_in": "r²SCAN", "by_quantity": ["optical gap: r²SCAN with independent particles and r²SCAN's gap, where absorption reaches 1 per μm", "birefringence: r²SCAN with independent particles and r²SCAN's gap, at 589 nm; in size", "birefringence: r²SCAN with independent particles and r²SCAN's gap, at long wavelengths; in size", "electronic permittivity: r²SCAN with independent particles and r²SCAN's gap", "refractive index: r²SCAN with independent particles and r²SCAN's gap, at 589 nm", "refractive index: r²SCAN with independent particles and r²SCAN's gap, at long wavelengths"], "in_general": "Direct transitions are summed as independent particles, usually on r²SCAN's bands, and all are moved by one shift, to the chosen method's least direct gap. Excitons, local fields, phonons and spin–orbit coupling are left out. Abbe numbers are typically a quarter too high, and absorption near the edge is often only half the measured. The DFT code gives the shifted dielectric function and the gap's transitions, from few k-points, since it interpolates by k·p theory. Our own scripts work out the absorption, indices, Kane energy and a film's limiting efficiency under NREL's ASTM G173 spectrum."}, "structure": {"cell": {"a": 3.982}, "sites": [["Li", "1a", 0, 0, 0], ["Ba", "1b", 0.5, 0.5, 0.5], ["F", "3d", 0.5, 0, 0]], "relaxed_in": "r²SCAN", "starting_structure": "a calculated one from the Materials Project"}, "values": {"photon_energy_at_which_absorption_reaches_1_per_μm_in_eV": "8.26 (0.86 eV above the gap)", "height_of_the_onset_of_absorption_above_the_band_gap_in_eV": 0.86, "Kane_energy_of_the_transition_across_the_least_direct_gap_in_eV": 0.0, "spread_of_the_onset_of_absorption_between_polarisations_in_eV": 0, "absorption_coefficient_at_589_nm_in_per_μm": 0, "limiting_solar_efficiency_of_a_film_500_nm_thick_in_%": 0, "refractive_index_at_589_nm": 1.61, "refractive_index_at_589_nm_if_that_lies_below_the_direct_gap": 1.61, "long-wave_refractive_index_by_independent_particles": 1.6, "electronic_permittivity_by_independent_particles": 2.56, "birefringence_at_589_nm": 0, "birefringence_at_589_nm_if_that_lies_below_the_direct_gap": 0, "long-wave_birefringence_by_independent_particles": 0, "Abbe_number": 77.2}, "notes_on_the_results": {"notes": ["Optical spectrum by independent particles, in the DFT code with r²SCAN, without excitons, local fields, phonons or spin–orbit coupling. The least direct gap is the same as in r²SCAN, 7.40 eV. That is also its band gap.", "The transition across r²SCAN's least direct gap, at Γ, is forbidden or nearly so: its Kane energy 2|p|²/m is under 0.01 eV. The first one at that point whose mean Kane energy is 1 eV or more lies 0.86 eV higher.", "Averaged over polarisations, absorption reaches 1 per μm (10⁴ cm⁻¹) at 8.26 eV, which is 0.86 eV above the band gap of 7.40 eV, and 10 per μm at 8.72 eV. At 589 nm (2.10 eV) there is none. Direct absorption that is under 1 per μm, but can still matter in a thick piece, begins at the least direct gap of 7.40 eV.", "Up to 14 eV, the mean ε₂ has peaks of 4.7 at 10.5 eV and 3.9 at 11.9 eV.", "With the ions held, the mean permittivity is 2.56 in the static limit, for a long-wave index of 1.60. At 589 nm the refractive index is 1.61. The index rises by 0.0079 from 656 to 486 nm, for an Abbe number of 77.2.", "So wide a gap takes little sunlight: a film 500 nm thick would have a limiting efficiency of 0.0%."]}, "run_times": {"this_calculation": ["r²SCAN single point with independent-particle optics, 2 runs (5 atoms, 256 k-points): 2 s (1 k-point for the optics, 17 empty bands) and 10 s (22 empty bands) on 4 vCPUs (AMD EPYC)."]}}